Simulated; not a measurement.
{"formula": "Fe6OF11", "space_group": "Cm", "property": "spontaneous polarisation and its reversal", "method": {"name": "r²SCAN+U (U = 2.5 eV on Fe), with a search for a non-polar structure from which the Berry phase could be followed, at 0 K", "program": "The DFT code, with our own scripts for that search", "known_error": "The error of these figures isn't known, since our tests against measurement counted no such run."}, "notes": ["References were sought only in the crystal's primitive cell. An antipolar order that needs a larger cell wasn't tried, and could lie far lower, even below the crystal.", "The search can miss a real ferroelectric, as in our tests it did NaNO₂, which reverses by turning its groups.", "The remaining notes are on the crystal's structure and ground state.", "In our tests on five chlorides and bromides, the gap in r²SCAN with a U was up to 1.5 eV too narrow. We have tested no fluoride, whose gap may be several eV too narrow.", "r²SCAN+U can choose the wrong magnetic order, or give one to a crystal that really has none."], "caution": "Some of these results are doubtful; see the notes after them.", "values": {"spontaneous_polarisation_μC_per_cm2": null, "switching_barrier_upper_bound_meV_per_atom": null, "polar_well_depth_upper_bound_meV_per_atom": null, "ideal_switching_field_upper_bound_MV_per_cm": null}, "structure": {"cell": {"a": 9.286, "b": 6.693, "c": 7.378, "beta": 109.35}, "sites": [["Fe", "2a", 0, 0, 0], ["Fe", "2a", 0.003, 0, 0.4813], ["Fe", "2a", 0.3074, 0, 0.3239], ["Fe", "2a", 0.3319, 0, 0.8219], ["Fe", "2a", 0.6607, 0, 0.1573], ["Fe", "2a", 0.6655, 0, 0.6528], ["O", "2a", 0.1054, 0, 0.2953], ["F", "2a", 0.2475, 0, 0.0373], ["F", "2a", 0.4206, 0, 0.6074], ["F", "2a", 0.5454, 0, 0.3462], ["F", "2a", 0.7645, 0, 0.9587], ["F", "2a", 0.9001, 0, 0.6871], ["F", "4b", 0.0005, 0.2993, 0.9796], ["F", "4b", 0.1649, 0.2042, 0.6651], ["F", "4b", 0.3274, 0.2958, 0.3244]], "relaxed_in": "r²SCAN+U (U = 2.5 eV on Fe)", "starting_structure": "a calculated one from the Alexandria database"}, "ground_state": {"method": "r²SCAN+U", "program": "dft", "energy_above_hull_meV_per_atom": 24, "magnetic_order": "ferrimagnetic"}, "notes_on_the_results": {"notes": ["This run failed a check, so its figures are only in these notes, as calculated, and aren't given as values. The non-polar structure that was found is so distant that, without a firm path to it, it says little of the polar well.", "No polarisation or barrier is given. The reference is a non-polar structure halfway to the reversed crystal, but its moments aren't the crystal's. Each atom is taken straight to a nearby place of its kind in the reversed copy, so routes on which a group turns far, and most on which layers slide, aren't tried.", "Relaxed with its symmetry held, the reference has space group P-1, and came out 175 meV per atom above the crystal.", "With its own axes and origin, it has a = 5.589 Å, b = 5.831 Å, c = 7.141 Å, alpha = 78.87°, beta = 81.78° and gamma = 65.96°, with Fe at 1a (0, 0, 0), Fe at 1b (0, 0, 0.5), Fe at 2i (0.3059, 0.3315, 0.1369), Fe at 2i (0.3445, 0.3398, 0.6589), O at 1c (0, 0.5, 0), F at 1d (0.5, 0, 0), F at 2i (0.0282, 0.6399, 0.6301), F at 2i (0.1191, 0.0994, 0.7196), F at 2i (0.3204, 0.6961, 0.0144), F at 2i (0.3494, 0.9743, 0.3426) and F at 2i (0.4403, 0.4201, 0.3557).", "The search found only far references, which take a large shear, or a shift of over 1.2 Å for some atom or 0.56 Å as a root mean square. A real crystal may well not switch by so long a route.", "With a U this crystal's electrons have several states, which weren't searched again in the reference. That could therefore lie lower, so its energy, the well's depth and the field aren't given as values. Where a reference slides back into the crystal, it is relaxed again from a symmetric filling of the orbitals, which can leave it tens of meV per atom too high."]}, "run_times": {"this_property": ["r²SCAN+U relaxation, 2 runs (18 atoms, spin-polarised): 45 s (100 k-points, 2 steps) and 2.3 min (48 k-points, 13 steps) on 16 vCPUs (AMD EPYC).", "r²SCAN+U single point (18 atoms, 210 k-points, spin-polarised): 81 s on 16 vCPUs (AMD EPYC).", "r²SCAN+U single point with band energies, 2 runs (18 atoms, 210 k-points, spin-polarised): 96 s (bands at 45 k-points) and 2.6 min (bands at 366 k-points) on 16 vCPUs (AMD EPYC).", "Together these used 2.3 vCPU-hours."]}}